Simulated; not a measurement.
{"formula": "Sr6YRh(BO3)6", "space_group": "R-3", "property": "point defect", "of": {"defect": "Si on B's site"}, "method": {"name": "r²SCAN supercell at one k-point, searched from several starting structures in PBEsol, corrected for its size, and set against HSE06's band edges", "program": "VASP 6.6.1, with our DFT code for the band edges and the permittivity, and pydefect 0.10.1 for the correction"}, "notes": ["Charges from +1 to −1 were calculated, in a supercell of 128 atoms whose images lie 12.2 Å apart. There, at one mean-value k-point, away from Γ, VASP relaxed twelve defect structures with PBEsol, and then, with r²SCAN, the best at each charge that the defect held. A relaxation stops, often at its first step in the second functional, once it is predicted to gain under 4 meV more in the first or 8 meV in the second, and that gain is counted. One that runs out of steps may have up to 50 meV left. The size correction (after Kumagai and Oba) uses a static permittivity of 10.1 to 10.3 by axis.", "Only the nearest neighbours are listed, so longer bonds may be left out.", "The remaining notes are on the crystal's structure and ground state.", "In our tests on compounds of Rh, Ir, Pd, Pt or Au with oxygen or a halogen, the gap in r²SCAN was typically 30 to 50% narrower than HSE06's, which may itself be too wide."], "caution": "Some of these results are doubtful; see the notes after them.", "structure": {"cell": {"a": 12.231, "c": 9.116}, "sites": [["Sr", "18f", 0.0427, 0.4708, 0.3034], ["Y", "3a", 0, 0, 0], ["Rh", "3b", 0, 0, 0.5], ["B", "18f", 0.0562, 0.1928, 0.2408], ["O", "18f", 0.0071, 0.2631, 0.1873], ["O", "18f", 0.0322, 0.8726, 0.1534], ["O", "18f", 0.0419, 0.1631, 0.3895]], "relaxed_in": "r²SCAN", "starting_structure": "a calculated one from the Materials Cloud three-dimensional crystals database, as copied in the data set Massive Atomic Diversity"}, "values": {"stable_charges": null, "transition_levels": null, "formation_energy_with_fermi_level_at_valence_band_top_eV": null, "formation_energy_with_fermi_level_in_mid_gap_eV": null}, "ground_state": {"method": "r²SCAN", "program": "our DFT code", "energy_above_hull_meV_per_atom": 0, "magnetic_order": "none"}, "notes_on_the_results": {"notes": ["The band edges are HSE06's, by our DFT code, 4.4 eV apart. Aligned by the mean electrostatic potential, HSE06's valence-band top lies 1.10 eV below r²SCAN's, and its conduction-band bottom 0.54 eV above r²SCAN's, whose gap is 2.75 eV with the supercell's settings. Unless it is said below, a deep level stays put while those edges move, so its depth changes by that edge's shift.", "The defect's levels aren't settled, since at a charge of +1, 0 and −1 a run didn't finish or didn't settle.", "The study goes on without counting those runs of the defect, so none of the numbers below is settled. As the Fermi level rises through the gap, the defect's charge goes from +1 to 0, then −1. (+1/0) lies 3.07 eV above the valence-band top and 1.32 eV below the conduction-band bottom. (0/−1) lies 3.73 eV above the valence-band top and 0.66 eV below the conduction-band bottom.", "At a charge of +1, it has 4 O at 1.59 to 1.73 Å, where B had 3 O at 1.36 to 1.39 Å, and lies 0.5 Å off the site. At a charge of 0, with one unpaired electron and 84% of the atoms' spin on one Rh, it has 4 O at 1.58 to 1.72 Å, where B had 3 O at 1.36 to 1.39 Å, and lies 0.5 Å off the site. At a charge of −1, it has 4 O at 1.58 to 1.75 Å, where B had 3 O at 1.36 to 1.39 Å, and lies 0.5 Å off the site, and one O atom has moved 1.3 Å towards the defect's site.", "Formation energy, not settled: 1.69 eV with the Fermi level in mid-gap (−0.50 eV at the valence-band top and 1.92 eV at the conduction-band bottom), under the conditions of growth that favour the defect most, with chemical potentials, counted from the elements at 0 K, of −5.77 eV for Si and −3.99 eV for B, in equilibrium with elemental Rh, solid Sr₃(BO₃)₂ from the Materials Project, solid YBO₃ (structure by analogy) and solid SrSiO₃ from the Materials Project. Where the energy is below zero, the defect would form until it had moved the Fermi level.", "At a charge of 0 the defect can capture a hole from the valence-band top, which frees 3.07 eV. Its luminescence isn't settled, since its levels aren't, so these numbers are only for information. The atoms then move, by 3.6 amu^½ Å in mass-weighted distance, and give 1.55 eV to phonons, so the emission peaks at 1.52 eV. Of that relaxation, 0.16 eV is the correction for the cell's size, mostly for the ions' polarisation beyond it. The motion and its forces are only those within the cell. By the forces that set off that motion, the phonons' mean energy is 58 meV, and so the Huang–Rhys factor is 27. That makes the band 0.71 eV wide at half its height in the cold, and 0.79 eV at 300 K. The two states' parabolas cross 0.37 eV up, which is the classical barrier to capture without light. Any error in HSE06's gap passes into these energies.", "At a charge of +1, 0 and −1 at least one starting structure didn't settle, or rearranged the whole cell, and is left out."], "on_the_method": {"known_error": "Twenty donors' levels were 0.15 eV from measured ones on average, but the seven deeper than 0.1 eV were 0.4 off and the worst 1.4; formation energies were 0.5 eV off for Schottky and Frenkel pairs, nearly all in halides, and a like calculation of neutral oxygen vacancies was 0.8 eV off."}}, "run_times": {"this_property": ["Our DFT code, r²SCAN single point (32 atoms, 3×3×3 k-mesh): 12 s on 4 vCPUs (AMD EPYC).", "Our DFT code, HSE06 single point with band energies (32 atoms, 3×3×3 k-mesh, bands at 2 k-points): 1.7 min on 16 vCPUs (AMD EPYC).", "Our DFT code, r²SCAN single point with band energies (32 atoms, 4×4×4 k-mesh, bands at 4 k-points): 8 s on 16 vCPUs (AMD EPYC).", "Our DFT code, r²SCAN DFPT Γ-point phonons, permittivity and Born charges with their ground state (32 atoms, 54 k-points, further k-points of its own for the field's response): 95 s on 16 vCPUs (AMD EPYC).", "pydefect, finite-size charge corrections, 9 runs: 2 to 4 s each on 4 vCPUs, summing to 23 s.", "Its runs, timed or not, include those on the perfect crystal, and any on an element, but not those behind its hull of competing phases."]}}